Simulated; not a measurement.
{"property": "capture of carriers at a defect's level", "host": "4H-SiC", "formula": "SiC", "space_group": "P6_3mc", "defect": "B on a site of C next to Sc on a site of Si", "symbol": "B_C–Sc_Si", "level": "(0/-1)", "lies_on": "the hexagonal site of C and the quasi-cubic site of Si", "series": ["Capture at the levels of B_C–Sc_Si in 4H-SiC", "Capture at the (0/-1) level of B_C in 4H-SiC, alone and with a neighbouring defect", "Capture at the (0/-1) level of Sc_Si in 4H-SiC, alone and with a neighbouring defect"], "method": "Every value is calculated by DFT, and not measured, in our plane-wave PAW DFT code. Each is under its method's name: the screened hybrid HSE06; DD-r²SCAN, which is r²SCAN with a share of 1/ε∞ = 0.151 of unscreened exact exchange; the middle-range hybrid HISS; or plain r²SCAN, whose gap is too narrow. The cell has 160 sites, on r²SCAN's lattice, with a shifted 2×2×2 k-mesh and smooth cutoffs centred on 390 eV (HSE06, DD-r²SCAN, HISS and r²SCAN). Each charge's start came from a search of many sites, shapes and spins in r²SCAN and HSE06, on an earlier build. HSE06 relaxed those starts. To find two states that a downhill path joins, one charge's structure is then given the other charge and relaxed. Each method relaxed both states at those spins, and followed each along the line through the minima, with closed shells kept unpolarised. Lower electronic states were searched for at both minima's structures, and not at the other points. The points take a looser SCF tolerance than the default, which moved a test's energy by under 0.2 meV. Where the carrier leaves its orbital on the defect, the difference of the two curves is extended as a straight line. Levels have Kumagai and Oba's correction (Phys. Rev. B 89, 195205), and count from that method's own band edges. The ions beyond the cell are added, as a second vibration that a point charge displaces, to the relaxation energies, Huang–Rhys factors, light, barriers and cross-sections. Cross-sections follow Alkauskas, Yan and Van de Walle (Phys. Rev. B 90, 075202), on each method's anharmonic curves. All take HSE06's electron–phonon coupling with the bands within 26 meV of the edge, uncorrected for the cell's charge, and a point charge's Sommerfeld factor at HSE06's harmonic mean mass. That analysis is by our own code. There is no spin–orbit coupling, dispersion term, vibrational entropy or narrowing of the gap by vibrations.", "lab_check": {"result": "This kind missed most of the marks that were set before it was compared with measurements. Only its levels passed. The figures are HSE06's, mostly for Si, Ge and GaN, and no gate oxide or silicon nitride was checked.", "levels": "Passed in HSE06 and DD-r²SCAN, and missed in the other two. 55 of 57 were found, and missed by 0.13 eV on average (10% of the gap), and by up to 0.67. DD-r²SCAN's missed by 0.13, HISS's by 0.18 and r²SCAN's by 0.28. Differences within a host missed by 0.14 eV, which is 90% of their mean size, though those over 0.2 eV had the right sign in 93% of pairs. The only three in oxides (Ga₂O₃ and ZnO) were all about 0.4 eV too shallow (34 to 71% of their depth). HSE06's gaps of GaN and AlN are 8% too narrow, and the other hybrids' 5 to 16% too wide. Oxides' gaps may be further off.", "relaxation_energies": "Missed. 20 were too large by 0.17 eV on average (53% of the measured mean), as an offset and not a factor, and the other hybrids' were larger still. In GaN about 0.07 eV of that comes from how the measured ones are defined. Changes within a host were good to 28%, and those over 0.1 eV had the right sign in 96% of pairs. Ten phonon energies were 37% too low, largely as they leave out the ions beyond the cell.", "light": "Missed. All 16 energies were too low, by 0.45 eV on average (17%; DD-r²SCAN's missed by 12% and HISS's by 11%) and by up to 1.3 in ZnO, though changes over 0.2 eV within a host all had the right sign. Ten widths in GaN were within 11% on average, but their order was unreliable.", "cross_sections": "Missed badly. 30 of 44 got a value. The 16 that release under three times their relaxation energy were off by a median factor of 10, and by up to 10⁵. The other 14 were off by a median factor of about 6,000, and by up to 10¹⁰ or more, nearly all too low, as were all 7 at attractive centres.", "barriers": "Missed. The cross-sections' own had a value for only 11, which missed by 0.02 eV on average, or as much as their size. Of the 16 classical barriers on the curves, 8 were under 0.1 eV, and the rest were 0.12 to 2.3 eV. So a high barrier or a small cross-section here doesn't show that the real capture is slow."}, "known_error": "A random sample, of 69 levels of 25 defects, was repeated in HSE06 in a cell about twice as large, at one k-point. In gaps over 2 eV the levels moved by 0.3% of the gap on average, the relaxation energies by 1.5% of their mean and the barriers by 5% of theirs. In narrower gaps those were 1.3%, 7% and 27%, the last mostly in a few cases. Cross-sections typically moved under twofold, but at worst by over 10⁵ (in Ge). By the later, fuller set of those repeats, about one in nine distances between the minima, and one in seven Huang–Rhys factors, moved by 10% or more. Searching 26 crossings in all coordinates changed their barriers by about 20% of their mean, and lowered 5 by over 0.1 eV. In a small cell, VASP's HSE06 repeated 172 sums of the two relaxation energies to 0.3% of their mean in the wider gaps, and to 0.5% in the narrower. In one more it ended in another electronic state, and was 55% higher. A barrier that rests on an extended curve is rough. Searching 61 defects again, with three times the random moves, found a lower state at 7 of their 183 stable charges (4%).", "definitions": "Q is the mass-weighted distance along the straight line from the higher charge's minimum (x = 0) to the lower's (x = 1). A charge's relaxation energy is its energy at the other's structure above its own minimum. Its phonon energy is from the cell's curvature along Q about that minimum, and its Huang–Rhys factor counts the phonons in its relaxation. A barrier on the curves is the least classical energy at which the two states meet, with the carrier at its band's edge. Tunnelling or a crossing off the line can make a real activation energy far lower, and a repulsive centre's field adds to it. Marcus's is (released − λ)²/4λ, for the mean relaxation energy λ, where the two are within twofold. A capture is inverted if it releases more than the final charge's relaxation energy. Light's energies are vertical ones, between the level and that band's edge. They're given where they lie in the gap and both charges keep the carrier on the defect, and don't show that it glows. A width is at half height, for a Gaussian. It takes one vibration along the line for all those in the cell, and so is narrower than they would give wherever soft and stiff ones both take part. A cross-section is for direct capture by many phonons alone, into one final structure, and is the coefficient over √(3kT/m), with the density-of-states mass. It leaves out capture through excited or hydrogen-like states, other vibrations, Auger capture and light, so a real one can be far larger. The carrier is taken to be in its band, though many oxides trap holes by themselves. A host's atom between the sites, with an empty site beside it, has sometimes just swung aside by about 1 Å, with its bonds whole. A small v is a vacancy.", "band_gap_eV": {"HSE06": 3.14, "DD-r²SCAN": 3.5, "HISS": 3.68, "r²SCAN": 2.61}, "level_above_valence_band_eV": {"HSE06": 1.34, "DD-r²SCAN": 1.35, "HISS": 1.53, "r²SCAN": 0.91}, "distance_between_the_minima_u½Å": {"HSE06": 1.41, "DD-r²SCAN": 1.38, "HISS": 1.37, "r²SCAN": 1.33}, "longest_move_of_an_atom_Å": {"HSE06": 0.21, "DD-r²SCAN": 0.21, "HISS": 0.21, "r²SCAN": 0.2}, "part_of_each_relaxation_energy_from_ions_beyond_the_cell_eV": 0.09, "states": [{"charge": 0, "net_spin_μB": 0, "structure_in_HSE06": "One B lies 0.57 Å from a 4-fold site of C, with 3 Si at 1.92 to 1.97 Å and 1 Sc at 2.23 Å. One Sc lies on a 4-fold site of Si, with 3 C at 2.11 to 2.16 Å and 1 B at 2.23 Å. Those two atoms are 2.23 Å apart.", "relaxation_energy_eV": {"HSE06": 0.5, "DD-r²SCAN": 0.51, "HISS": 0.55, "r²SCAN": 0.44}, "phonon_energy_meV": {"HSE06": 42, "DD-r²SCAN": 43, "HISS": 45, "r²SCAN": 42}, "Huang_Rhys_factor": {"HSE06": 11.0, "DD-r²SCAN": 10.0, "HISS": 11.0, "r²SCAN": 9.2}}, {"charge": -1, "net_spin_μB": 1, "structure_in_HSE06": "One B lies 0.36 Å from a 4-fold site of C, with 3 Si at 1.90 to 1.91 Å and 1 Sc at 2.15 Å. One Sc lies on a 4-fold site of Si, with 3 C at 2.11 to 2.15 Å and 1 B at 2.15 Å. Those two atoms are 2.15 Å apart.", "relaxation_energy_eV": {"HSE06": 0.53, "DD-r²SCAN": 0.54, "HISS": 0.57, "r²SCAN": 0.48}, "phonon_energy_meV": {"HSE06": 44, "DD-r²SCAN": 45, "HISS": 47, "r²SCAN": 43}, "Huang_Rhys_factor": {"HSE06": 11.0, "DD-r²SCAN": 11.0, "HISS": 11.0, "r²SCAN": 9.8}}], "electron_capture": {"reaction": "B_C–Sc_Si(0) + e⁻ → B_C–Sc_Si(-1)", "centre": "neutral", "energy_released_eV": {"HSE06": 1.8, "DD-r²SCAN": 2.15, "HISS": 2.16, "r²SCAN": 1.69}, "barrier_rests_on_an_extended_curve_in": "HSE06", "Marcus's_barrier_eV": {"HSE06": 0.8, "DD-r²SCAN": 1.28, "HISS": 1.14, "r²SCAN": 0.82}, "emitted_light_eV": {"HSE06": 1.27, "DD-r²SCAN": 1.62, "HISS": 1.59, "r²SCAN": 1.21}, "its_width_at_0_K_eV": {"HSE06": 0.41, "DD-r²SCAN": 0.41, "HISS": 0.42, "r²SCAN": 0.39}, "absorbed_light_that_frees_the_carrier_eV": {"HSE06": 2.3, "DD-r²SCAN": 2.66, "HISS": 2.7, "r²SCAN": 2.14}, "doubts_on_the_cross_section": "In HSE06 the capture releases over three times its relaxation energy, where one vibration gives far too little, and other routes usually take over.", "direct_multiphonon_cross_section_at_300_K_cm²": {"HSE06": 8.7e-21, "DD-r²SCAN": 1.6e-23, "HISS": 4.9e-23, "r²SCAN": 1.2e-20}, "its_range_among_the_hybrids_in_decades": 2.7, "in_HSE06": {"coupling_eV_per_u½Å": 0.032, "coupling_taken_at": "B_C–Sc_Si(-1)", "Sommerfeld_factor_at_300_K": 1.0, "coefficient_at_300_K_cm³_per_s": 1.7e-13, "cross_section_cm²": {"150 K": 3.1e-21, "450 K": 3.4e-20}, "its_activation_energy_near_300_K_eV": 0.07}}, "hole_capture": {"reaction": "B_C–Sc_Si(-1) + h⁺ → B_C–Sc_Si(0)", "centre": "attractive", "energy_released_eV": {"HSE06": 1.34, "DD-r²SCAN": 1.35, "HISS": 1.53, "r²SCAN": 0.91}, "Marcus's_barrier_eV": {"HSE06": 0.33, "DD-r²SCAN": 0.33, "HISS": 0.42, "r²SCAN": 0.11}, "emitted_light_eV": {"HSE06": 0.84, "DD-r²SCAN": 0.84, "HISS": 0.98, "r²SCAN": 0.47}, "its_width_at_0_K_eV": {"HSE06": 0.38, "DD-r²SCAN": 0.39, "HISS": 0.41, "r²SCAN": 0.36}, "absorbed_light_that_frees_the_carrier_eV": {"HSE06": 1.87, "DD-r²SCAN": 1.89, "HISS": 2.09, "r²SCAN": 1.39}, "doubts_on_the_cross_section": "An attractive centre often captures much faster through its hydrogen-like states.", "direct_multiphonon_cross_section_at_300_K_cm²": {"HSE06": 2.9e-17, "DD-r²SCAN": 2.7e-17, "HISS": 6.5e-18, "r²SCAN": 2e-15}, "its_range_among_the_hybrids_in_decades": 0.6, "in_HSE06": {"coupling_eV_per_u½Å": 0.018, "coupling_taken_at": "B_C–Sc_Si(0)", "Sommerfeld_factor_at_300_K": 13.0, "coefficient_at_300_K_cm³_per_s": 2.6e-10, "cross_section_cm²": {"150 K": 2.8e-17, "450 K": 4.6e-17}, "its_activation_energy_near_300_K_eV": 0.02}}, "agreement_between_methods": {"the_level_lies": {"in the gap's lower half": "HSE06, DD-r²SCAN, HISS and r²SCAN"}, "the_lower_barrier_on_the_curves_is": {"the hole's": "HSE06, DD-r²SCAN, HISS and r²SCAN"}, "the_electron's_capture_is": {"inverted": "HSE06, DD-r²SCAN, HISS and r²SCAN"}, "the_hole's_capture_is": {"inverted": "HSE06, DD-r²SCAN, HISS and r²SCAN"}, "range_of_λ_among_the_hybrids_as_percent_of_its_mean": 8}, "atoms_in_HSE06": {"orbital_that_takes_the_carrier": "By Löwdin's projections at x = 0.5 and one k-point, which can make like atoms differ, it has 51% on B1 (mostly p), 15% on Sc1 (mostly d) and 6% on C4 (mostly p), and 3% on the half of the atoms that is furthest from the defect.", "bonds_and_near_distances_that_change_most_Å_from_0_to_-1": ["C6–Sc1 2.957 → 3.045", "B1–Sc1 2.232 → 2.149", "Si3–B1 1.973 → 1.913", "Si4–C4 1.912 → 1.861", "Si5–C5 1.893 → 1.861", "Si2–B1 1.931 → 1.903"], "columns": "atom | place at x = 0, in Å from the defect's middle | move to x = 1, in Å | moments at x = 0 and 1, in μB | Bader charges likewise", "nearest_atoms": ["B1 | 0.01 -1.08 -0.30 | -0.02 0.21 0.02 | 0.00 0.38 | -2.07 -2.41", "Sc1 | -0.01 1.08 0.30 | 0.00 0.11 0.06 | 0.00 0.22 | 1.77 1.74", "Si1 | 1.69 -1.43 0.56 | -0.06 -0.02 -0.05 | 0.00 0.05 | 2.74 2.74", "Si2 | -1.69 -1.45 0.55 | 0.05 0.00 -0.04 | 0.00 0.05 | 2.74 2.74", "Si3 | -0.01 -0.57 -2.21 | 0.00 0.03 0.05 | 0.00 0.06 | 2.72 2.73", "C1 | 1.69 2.22 -0.22 | 0.04 0.02 -0.02 | 0.00 0.01 | -2.74 -2.77", "C2 | -1.71 2.22 -0.22 | -0.03 0.01 -0.02 | 0.00 0.01 | -2.74 -2.77", "C3 | -0.01 1.23 2.45 | 0.00 0.01 0.05 | 0.00 0.00 | -2.74 -2.77", "C4 | 1.52 -3.18 -0.17 | 0.04 -0.04 0.02 | 0.00 0.04 | -2.74 -2.83", "C5 | -1.56 -3.21 -0.17 | -0.02 -0.02 0.02 | 0.00 0.04 | -2.77 -2.83", "C6 | -0.01 1.26 -2.65 | 0.00 0.02 -0.03 | 0.00 0.01 | -2.83 -2.85", "Si4 | 3.08 -4.07 0.47 | 0.00 -0.02 0.00 | 0.00 0.01 | 2.85 2.87", "Si5 | -3.10 -4.09 0.47 | 0.01 -0.01 0.00 | 0.00 0.01 | 2.86 2.87"]}, "curves_in_HSE06": {"columns": "x | Q in u½Å | the cell's energy in eV above its own minimum, of B_C–Sc_Si(0) | of B_C–Sc_Si(-1). Brackets mark a point that the curve leaves out, as one charge's electrons are changing their state there or before it, and a dash one that wasn't obtained.", "points": ["-2.57 | -3.62 | 2.563 | (4.614)", "-1.84 | -2.60 | 1.382 | (3.186)", "-1.19 | -1.69 | 0.595 | 2.010", "-0.58 | -0.82 | 0.141 | 1.081", "0.00 | 0.00 | 0.000 | 0.445", "0.25 | 0.35 | 0.026 | 0.252", "0.50 | 0.71 | 0.104 | 0.113", "0.75 | 1.06 | 0.234 | 0.028", "1.56 | 2.20 | 0.981 | 0.142", "2.14 | 3.02 | 1.810 | 0.603", "2.73 | 3.86 | 2.865 | 1.403", "3.35 | 4.73 | (4.159) | 2.602"]}, "host_crystal": {"primitive_cell_Å": ["3.0779 0.0000 0.0000", "-1.5390 2.6655 0.0000", "0.0000 0.0000 10.0772"], "supercell_matrix": [[0, 4, 0], [2, -1, -1], [-5, -2, 0]], "nearest_image_Å": 12.3, "means_over_directions_in_r²SCAN": {"optical_permittivity": 6.64, "static_permittivity": 10.0, "mean_longitudinal_optical_phonon_meV": 121}, "masses_of_one_band_and_valley_in_HSE06": {"electron": {"density_of_states": 0.35, "harmonic_mean": 0.34}, "hole": {"density_of_states": 1.6, "harmonic_mean": 0.68}}}, "run_times": ["HSE06 relaxation and search for lower electronic states in our DFT code, 3 runs (160 atoms): 22 to 24 s each on one H100.", "HSE06 in our DFT code: both charges' relaxations, the points of both curves, and the searches for lower electronic states (160 atoms): 199 s on one H100.", "HSE06 relaxation of the perfect supercell, and band edges in the primitive cell, in our DFT code (160 atoms): 12 s on one H200.", "HSE06 electron–phonon couplings with the band edges in our DFT code (160 atoms): 91 s on one H100.", "DD-r²SCAN in our DFT code: both charges' relaxations, the points of both curves, and the searches for lower electronic states (160 atoms): 243 s on one H100.", "DD-r²SCAN relaxation of the perfect supercell, and band edges in the primitive cell, in our DFT code (160 atoms): 15 s on one H100.", "HISS in our DFT code: both charges' relaxations, the points of both curves, and the searches for lower electronic states (160 atoms): 219 s on one H100.", "HISS relaxation of the perfect supercell, and band edges in the primitive cell, in our DFT code (160 atoms): 33 s on one H200.", "r²SCAN in our DFT code: both charges' relaxations, the points of both curves, and the searches for lower electronic states (160 atoms): 1,003 s on 32 vCPUs (AMD EPYC 9755).", "r²SCAN relaxation of the perfect supercell, and band edges in the primitive cell, in our DFT code (160 atoms): 17 s on 32 vCPUs (AMD EPYC)."]}